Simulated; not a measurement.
{"formula": "SrTiO3", "space_group": "Imma", "property": "Bader charges", "method": {"name": "r²SCAN, with Bader's analysis of the density", "program": "our DFT code", "known_error": "In our tests on over 100 crystals, our DFT code's and VASP's mean charges of an element differed by 0.01 e in the median, and by about 0.3 e at most, in perchlorates, where our DFT code's match a calculation with all the electrons."}, "notes": ["A Bader charge is not an oxidation state: in a salt it's usually smaller, and in an alloy it also counts how the atoms share the space.", "Our own script averages the atoms' charges, and gives any maximum of the density on a bond between two like atoms of a non-metal or metalloid to those atoms.", "The remaining notes are on the crystal's structure and ground state.", "The gap in r²SCAN is typically 20 to 30% too narrow, by our tests."], "values": {"mean_charges_e": {"Sr": 1.63, "Ti": 2.34, "O": -1.32}, "mean_basin_volumes_Å3": {"Sr": 15.4, "Ti": 6.7, "O": 12.5}}, "structure": {"cell": {"a": 5.522, "b": 7.805, "c": 5.53}, "sites": [["Sr", "4e", 0, 0.25, 0.5003], ["Ti", "4a", 0, 0, 0], ["O", "4e", 0, 0.25, 0.0228], ["O", "8g", 0.25, 0.5115, 0.25]], "relaxed_in": "r²SCAN", "starting_structure": "a calculated one from the Open Quantum Materials Database"}, "ground_state": {"method": "r²SCAN", "program": "our DFT code", "energy_above_hull_meV_per_atom": 0, "magnetic_order": "none"}, "notes_on_the_results": {"notes": ["The remaining notes are on the crystal's structure and ground state.", "The crystal's relaxation began in space group Pnma with 20 atoms in the primitive cell, and ended within 0.03 Å of the higher symmetry of space group Imma."]}, "run_times": {"this_property": ["Our DFT code, r²SCAN single point with Bader charges (10 atoms, 300 k-points): 9 s on 4 vCPUs (AMD EPYC)."]}}